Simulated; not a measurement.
{"formula": "C6H8N2S4", "space_group": "P2_1/c", "property": "orbital make-up of the electronic states", "method": {"name": "r²SCAN+rVV10, with Löwdin's projections of the states", "program": "our DFT code", "known_error": "In our tests on 61 crystals, our DFT code and VASP agreed within 0.05 eV on a centre and 1 point on a share nine times in ten, but another choice of orbitals often changes a share by 10 to 60% of itself, and typically moves a centre by 0.1 eV, or by 0.3 for an early metal's d and 0.7 for a metal's p."}, "notes": ["Our DFT code projects the states on free atoms' orbitals, made orthogonal by Löwdin's method, and our own script averages over energy, so counts and shares are approximate.", "A shell's centre is the mean energy of the middle 80% of its filled states, over all its element's atoms, and its marks are the means around their 10% and 90% points. Its count includes its share of the bonds, so a formally empty shell has one too.", "Energies are from the valence-band top, and states are counted down to −12 eV. A shell may have gaps between its marks, so its centre is a mean and needn't be a level. Weight in a distant band can pull a mark far out, and the centre too.", "The shares of the highest filled and the lowest empty state are means over any states that are degenerate with them. Those within 0.3 eV can differ, since a flatter band nearby can outweigh that state.", "The rest of the states lies in shells that aren't named, such as most elements' outer s, or in no orbital, as between the atoms.", "The remaining notes are on the crystal's structure and ground state.", "In a crystal of molecules, the gap in r²SCAN+rVV10 was typically 35 to 45% narrower than by G₀W₀ in our tests."], "caution": "Some of these results are doubtful; see the notes after them.", "structure": {"cell": {"a": 6.224, "b": 7.547, "c": 10.236, "beta": 107.78}, "sites": [["C", "4e", 0.0186, 0.1011, 0.3085], ["C", "4e", 0.2452, 0.0303, 0.3066], ["C", "4e", 0.3196, 0.1693, 0.9447], ["H", "4e", 0.0636, 0.6779, 0.2837], ["H", "4e", 0.0945, 0.4954, 0.1808], ["H", "4e", 0.2366, 0.5245, 0.7065], ["H", "4e", 0.31, 0.5694, 0.8864], ["N", "4e", 0.3989, 0.0254, 0.009], ["S", "4e", 0.0682, 0.2423, 0.4585], ["S", "4e", 0.4437, 0.2137, 0.3372]], "relaxed_in": "r²SCAN+rVV10", "starting_structure": "a measured one from the Crystallography Open Database"}, "values": {"filled_shells": {"C 2p": {"electrons_per_atom": 2.7, "centre_eV": -5.74, "lower_mark_eV": -8.8, "upper_mark_eV": -3.3}, "H 1s": {"electrons_per_atom": 0.7, "centre_eV": -6.15, "lower_mark_eV": -10.5, "upper_mark_eV": -3.0}, "N 2p": {"electrons_per_atom": 3.4, "centre_eV": -4.21, "lower_mark_eV": -9.1, "upper_mark_eV": -0.5}, "S 3p": {"electrons_per_atom": 3.9, "centre_eV": -3.29, "lower_mark_eV": -7.5, "upper_mark_eV": -0.7}}, "shares_within_0.3_eV_of_the_valence_band_top_percent": {"S 3p": 53, "N 2p": 31, "C 2p": 12, "H 1s": 2, "the rest": 2}, "shares_within_0.3_eV_of_the_conduction_band_bottom_percent": {"C 2p": 51, "S 3p": 22, "N 2p": 15, "H 1s": 1, "the rest": 11}, "shares_of_the_highest_filled_state_percent": {"S 3p": 54, "N 2p": 32, "C 2p": 11, "H 1s": 2, "the rest": 2}, "shares_of_the_lowest_empty_state_percent": {"C 2p": 51, "S 3p": 22, "N 2p": 14, "H 1s": 1, "the rest": 12}}, "ground_state": {"method": "r²SCAN+rVV10", "program": "our DFT code", "energy_above_hull_meV_per_atom": 248, "magnetic_order": "none"}, "notes_on_the_results": {"notes": ["What a shell has below the lowest energy that is counted, as in the 2s bands of N, O and F, is left out, so its count can be short. That limit may run through a band here, so the marks and centres of H 1s may depend on it.", "The remaining notes are on the crystal's structure and ground state.", "Its volume ends 6% smaller than in the measured structure from which it began. The calculation leaves out thermal and zero-point expansion."]}, "run_times": {"this_property": ["Our DFT code, r²SCAN+rVV10 single point with density of states (40 atoms, 60 k-points, 480-point k-mesh for the density of states): 52 s on 16 vCPUs (AMD EPYC)."]}}